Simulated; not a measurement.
{"formula": "K3YBi2Te6", "space_group": "C2/m", "property": "effective masses", "method": {"name": "r²SCAN+rVV10 without spin–orbit coupling or phonons, as the bare bands' conductivity masses, averaged over each edge's carriers at 300 K", "program": "The DFT code and BoltzTraP2 26.3.1", "known_error": "Without spin–orbit coupling, masses in compounds of Tl, Pb, Bi, Po or At can be far off, and in our tests on two lead chalcogenides were about four times the measured ones or more."}, "notes": ["A carrier's mass is the harmonic mean over directions.", "The distance to the next band is the least at one k-point, among the states within 0.1 eV of the edge.", "Spin–orbit coupling on its heavy atoms can change the masses markedly.", "Coordinates of k are in the reciprocal axes of the conventional cell.", "The remaining notes are on the crystal's structure and ground state.", "Without spin–orbit coupling, the gap in r²SCAN+rVV10 of a compound of Pb, Bi or Po can be far wider than the real one, as it is in PbTe and Bi₂Te₃.", "With spin–orbit coupling a gap in r²SCAN+rVV10 is usually too narrow, so it needn't be nearer the real one than the gap without."], "structure": {"cell": {"a": 7.833, "b": 13.566, "c": 8.531, "beta": 107.82}, "sites": [["K", "2a", 0, 0, 0], ["K", "4g", 0, 0.3307, 0], ["Y", "2d", 0, 0.5, 0.5], ["Bi", "4h", 0, 0.1663, 0.5], ["Te", "4i", 0.2422, 0, 0.7142], ["Te", "8j", 0.2356, 0.3353, 0.7131]], "relaxed_in": "r²SCAN+rVV10", "starting_structure": "a calculated one from the Alexandria database"}, "values": {"electron_mass_mₑ": 0.45, "electron_masses_by_direction_mₑ": {"along b": 0.3, "along a": 0.31, "normal to the ab plane": 8.1}, "electron_density_of_states_mass_mₑ": 0.85, "effective_density_of_conduction_states_at_300_K_per_cm3": 2e+19, "conduction_bottom_at": "zone-boundary point k = (0, 0, 0.5)", "distance_to_the_next_conduction_band_eV": 0.37, "hole_mass_mₑ": 1.0, "hole_masses_by_direction_mₑ": {"along a": 0.67, "along b": 0.7, "normal to the ab plane": 13}, "hole_density_of_states_mass_mₑ": 5.6, "effective_density_of_valence_states_at_300_K_per_cm3": 3.3e+20, "valence_top_at": "zone-boundary point k = (0, 1, 0)", "distance_to_the_next_valence_band_eV": 0.01}, "ground_state": {"method": "r²SCAN+rVV10", "program": "dft", "energy_above_hull_meV_per_atom": 3, "magnetic_order": "none"}, "run_times": {"this_property": ["r²SCAN+rVV10 single point with band energies, 6 runs (12 atoms, 3×3×3 k-mesh): from 14 s (bands at 46 k-points) to 28 s (bands at 290 k-points) on 16 vCPUs (Intel Xeon), summing to 2.2 min.", "BoltzTraP2, band interpolation and Boltzmann transport (12 atoms, 8 bands, 739 irreducible k-points): 31 s on 4 vCPUs (AMD EPYC).", "Together these used 37 vCPU-minutes."]}}